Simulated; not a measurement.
{"film": "Mo5Si3", "face": "Mo₅Si₃(110)", "precursor": "MoOCl4", "co_reactants": ["SiH3N(CH3)2"], "about": "A calculated cycle of thermal atomic layer deposition (ALD), in growth on one face of the film itself, so it says nothing of nucleation on another material. Its values are calculated, and use a measurement only where they say so. The precursor and the process may never have been tried, and volatility wasn't calculated. * marks an adsorbed species, (g) a gas and (s) a solid. Formulas show which atoms are joined, and no multiple bonds.", "caveat": "In rev-vdW-DF2's tests of this slab with Cl, CO and an adatom, a finer k-mesh than the energies' moved an energy of adsorption by up to 0.01 eV (0.7%), a wider cell (where the site was the same) by 0.010 eV (0.5%), and more held layers by 0.11 eV (5.8%), where the percentages are of those energies' mean size.", "series": ["Thermal ALD on Mo₅Si₃(110) with SiH3N(CH3)2, in which the metal's precursor changes", "Thermal ALD on Mo₅Si₃(110) from MoOCl4, in which the co-reactant changes", "Thermal ALD from MoOCl4 and SiH3N(CH3)2, in which the film or its face changes"], "conditions": "MoOCl4 at 10 Pa for 2 s, then SiH3N(CH3)2 at 100 Pa for 10 s, each followed by 5 s in vacuum.", "method": {"slab": "The slab was cut from the crystal at rev-vdW-DF2's lattice (a = 9.661, c = 4.905 Å), and is 6.8 Å thick, with its lowest 39% of atoms held and Si outermost. In rev-vdW-DF2 it had the lowest surface energy of 18 endings of 3 low-index faces that aren't polar, each in its smallest cell, at chemical potentials midway between those of the film's equilibria with its two neighbouring solids.", "dft": "Plane-wave PAW DFT in our DFT code. Each adsorbed fragment and each step was calculated alone on a slab about 11 to 14 Å wide. Learned potentials proposed poses and paths, and rev-vdW-DF2 gave the structures and the adsorbates' harmonic vibrations. r²SCAN+rVV10, optB88-vdW and RPBE are single points on those. optB88-vdW is close kin to rev-vdW-DF2, so their agreement shows little. RPBE has no dispersion, and can leave a molecule unbound on those structures, which acts as a false barrier to its landing, so its kinetics means little for bulky precursors.", "network": "The steps were listed by rule: the loss of each ligand, the scissions of small fragments, chosen transfers of H and of ligands, and the ways to volatile products. A step outside that list may be faster. A metal complex or silane that any of our cycles doses is taken only in the pose in which it lands, even where a step makes it on the face. Some have a form that is lower by 0.2 to about 2 eV, so such a step can be far too slow. A larger ligand breaks down only by the one or two routes that a rough search with the learned potential PET-MAD found easiest, and takes H in one order. That choice matters: for one Ru precursor, adding other cycles' carbon fragments cut the growth 7 to 600 times, and the precursor's own deposition thousands of times.", "rates": "Harmonic transition-state theory, on the adsorbates' own modes less a saddle's lowest, with those under 50 cm⁻¹ raised to that, and ideal gases with their full entropy. There's no tunnelling, and equivalent paths count once. Diffusion and a molecule's landing in its adsorbed state are assumed to have no barrier. An atom joins or leaves a solid, with no barrier, as a bare adatom. On a flat face a lone one usually lies well above the solid, so the last ligand may leave more easily at a real step or island. A metal atom can also do so with one of the face's O, as at a kink, and in a further run with one halogen. Either can give etching, which may or may not be real. Where DFT's layers of a compound film's own elements, or of Al or Zn, gather into islands, atoms also pass straight between those and the solids, which can speed etching as well as growth, though a step's values are a lone adatom's. Other atoms first have to leave theirs.", "simulation": "Our own mean-field rate equations, with 15 sites a nm² and nothing fitted to measurements, ran from the clean face for up to 100 cycles. Residues can go on building up for thousands, so even a growth that isn't marked as still changing may later fall, or stop. By-products never return, one with a metal, Si or B but no C or H leaves no faster than its vapour pressure in that functional allows (where it isn't also a reactant, and the calculated solids and 100 Pa of O2 can make it up; RPBE's is often many powers of ten above the others', and can give false etching), and the face keeps its structure. In a cycle, residues stay on top and block the face, and a solid that their chemical potentials favour is only noted. The precursor was also run by itself, on the steps that all its cycles on this face share, and once more with its metal's carbides, nitrides, oxides and phosphides free to grow and one atomic layer of the film within reach. Any carbon of its own can also become graphite, with no barrier, in a third such run, and in no other. In those three its own O, and its N except on a nitride, are crowded as its other fragments are. No other solid has a surface of its own, so the model can miss the growth of an oxide that ends a real window. The cycles ended sooner only where they repeated exactly, or were very slow to integrate. Any others are marked as still changing if their deposit varied by over 5% plus 0.005 atoms a nm² in the last 30, unless they swing. A swing's mean can depend on the time steps. The metal and each calculated compound of the film's two elements can grow, with no barrier to nucleation or to mixing, though a bare metal atom reaches a compound only through its pure solid, and one atomic layer of the earlier film can react in each cycle, or in the whole of a reactant's run by itself. Many windows rest on that depth. Si or B that nothing takes up stays adsorbed, so its dose limits itself by assumption. Bare foreign adatoms that are under 1e-20 a site name no solid, unless the face also holds islands of them, or bare carbon chains.", "crowding": "A fragment's binding weakens as in DFT's layers of it, or of one with the same two or more atoms other than H, and steeply beyond the densest, which a small cell can make too sharp for a large ligand. Any other, and NH3, is raised by the layer's spreading pressure times its van der Waals footprint, and if it's volatile by at most its binding. Any attraction in DFT's layers is left out, unless single atoms gather into islands. A gas with a calculated vapour pressure counts as volatile above 1e-4 Pa, a sharp switch that can itself start or stop the growth. Only this cycle's own layers lend their curves, so another cycle on this face may crowd the same fragment differently. A molecule that may lie on top of the layer takes almost no room, so one that evaporates slowly can pile up past a layer. A metal complex's saddle is raised as its reactants are, and any other by the mean of its two sides. There are no hydrogen bonds between unlike species, so NH3 and H2O are hindered too much. In 5678 of our rev-vdW-DF2 calculations of a fragment or a saddle in a layer of another, made after this rule was chosen, the mean rise was 0.52 eV, and 0.80 eV by this rule, whose mean error was 0.50 eV (77% of the rises' mean size). 40% of those layers were of O, CO, Cl or F, and 75% on pure metals. A full layer can jam, since a step's products need their whole size in it, which can give a false lack of growth. Growth can be very sensitive to those sizes: making one residue 7% smaller cut one cycle's a hundredfold, and giving fragments that differ only in H their own sizes, in place of one, moved some onsets by over 200 K, in several functionals alike. The model also assumes that H crowds only H, that bare metal atoms crowd only each other, that a co-reactant's own O, N, halogen, Si, B, Al or Zn species crowd only each other (but for O beside a halide or oxide precursor), and that all the rest crowd each other. In DFT's layers those groups do crowd each other. The assumption stands in for a real layer's defects and for reactions on top of it, so the groups' amounts can add up to more than a real face holds. One further run has a single group. Where a layer was calculated in two cells, and its lone fragment binds more strongly in the wider one than in the narrower, that gain is left out, as is any smaller repulsion."}, "checks_against_measurements": ["This model missed our pass mark against published processes (70% of each outcome right, and temperatures within 50 K, better than guessing their median and 75% in order). So did an earlier version, whose cases guided its changes. It ran at its own doses, on flat faces, and is fitted to no case, but wasn't built blind to any. Growth counted, self-limited or not, at any temperature that the paper tried, unless one foreign solid stayed favoured. The figures are rev-vdW-DF2's. Its new cases are too few for a pass. Of 6 processes that grew the metal, it grew it in 3, but all of those are just old cases with one more dose. In 6 that grew an oxide or a nitride, it grew no metal, but nothing else either. For 7 precursors, its temperatures of decomposition were a mean 219 K from the published ones (42% of the absolute temperature; +162 K with its sign), or 120 K (23%; +40 K) if their carbon can become graphite, against 85 K for guessing their median. Many of the published ones are only upper bounds, and one is disputed. On the old cases, which are no test of the changes, it grew the metal in 19 of the 24 that did (RPBE in 4, and rev-vdW-DF2 in 2 if every adsorbate crowds every other), and wrongly in 3 of the 11 that didn't. It was off by 78 K (16%; +58 K) in 18 lowest reported temperatures of growth, against 47 K for guessing, and by 267 K (50%; +255 K) in 8 of decomposition, or 126 K (24%; +37 K) with graphite, against 86 K. Temperatures outside 50 to 650 °C count as those ends, and without graphite 9 of the 15 precursors didn't decompose below 650 °C. Most of the processes that grew the metal burn the ligands of Ru, Rh or Ir, and none confirms the model's growth from a chloride, or of a silicide or an aluminide.", "The model also missed our pass mark on published processes for Co, Cu, Ni, Pt, W and four nitrides, with no silicide or aluminide among them. They were listed beforehand, but the model was then changed after runs on closely related cycles, and a few weren't calculated. In rev-vdW-DF2 it grew the metal in 13 of 15 that did (7 if every adsorbate crowds every other, and 4 in RPBE), though two of those were only a Cu precursor's own decomposition. The count stayed at 13 until more of nitrogen's steps were added, which made it 14, but that came after these results had been seen, so the gain is no test. It grew the metal in just 2 of 12 more that had been set aside as poorer tests. It grew a conducting nitride in 2 of 10 that did, and only from 450 °C. Of 28 that gave an oxide, another nitride or nothing, it wrongly grew the conductor in 11 (4 with that crowding), and nothing in 14. With O₂ or O₃ as the only co-reactant, all 12 processes of Co, Cu, Ni and W really gave oxides, but it gave the metal in 7. It was off by a mean 122 K (23% of the absolute temperature; +89 K with its sign) in 11 lowest reported temperatures of growth, most of all on the nitrides, against 79 K for guessing their median. In 11 temperatures of decomposition, many only bounds and none on Cu or Ni, it was off by 264 K (51%; +264 K), or 135 K (26%; +84 K) with graphite, against 66 K. Those figures count as 650 °C the 2 that didn't grow below that, and the 7 that didn't decompose (1 with graphite).", "Against the tabulated enthalpies of 26 whole reactions of 12 precursors (halides, carbonyls and RuO₄), for each molecule of precursor, the mean absolute error was 1.57 eV (47% of the mean size) in rev-vdW-DF2, 1.59 (47%) in r²SCAN+rVV10, 1.94 (57%) in optB88-vdW and 1.76 (52%) in RPBE. Every one was too far uphill in every method, so the methods' spread doesn't show this error. VASP repeated three of them in all but RPBE, and was a further 0.05 to 0.36 eV uphill (2% to 13% of the error). In rev-vdW-DF2, 93 differences between them of over 0.3 eV (5.1 on average) were 15% off, and 95% had the right sign. So rev-vdW-DF2 missed our pass mark (0.5 eV and 15%). For 3 that burn two precursors' ligands, the mean absolute error was 5.53 eV (8.9% of the mean size) in rev-vdW-DF2, 4.46 (7.1%) in r²SCAN+rVV10, 5.67 (9.1%) in optB88-vdW and 4.88 (7.8%) in RPBE. So rev-vdW-DF2 missed our pass mark (the same).", "Against 15 barriers of small molecules on Ru, Rh, Ir and NiAl, derived from measurements (three are those of functionals that match molecular beams, one of them RPBE), the mean absolute error was 0.41 eV (46% of the mean size) in rev-vdW-DF2, 0.50 (55%) in r²SCAN+rVV10, 0.35 (39%) in optB88-vdW and 0.16 (18%) in RPBE. On average rev-vdW-DF2 put the 7 from the gas 0.56 eV (77%) too low, the 5 splittings on the surface 0.29 eV (31%) too low and the 3 recombinations 0.28 eV (22%) too high. In rev-vdW-DF2, 29 differences between them of over 0.2 eV (0.87 on average) were 58% off, and 86% had the right sign. So rev-vdW-DF2 missed our pass mark (0.2 eV and 25%, with differences under 50% off and 85% right in sign). RPBE met it. Trends between faces are barely tested. No measured case had a halogen, a precursor or a large ligand, or was on Mo or a silicide.", "Against 9 binding energies of H, O and small molecules on Ru, Rh and Ir, derived from measurements, the mean absolute error was 0.33 eV (29% of the mean size) in rev-vdW-DF2, 0.49 (43%) in r²SCAN+rVV10, 0.33 (29%) in optB88-vdW and 0.29 (25%) in RPBE. In rev-vdW-DF2, all of them were too strong. RPBE's error is mostly that of NH₃ and two alkanes, which it binds too weakly or not at all. In rev-vdW-DF2, 7 differences between them of over 0.2 eV (0.61 on average) were 25% off, and 100% had the right sign. So rev-vdW-DF2 missed our pass mark (0.2 eV and 25%, with differences under 50% off and 85% right in sign). Trends between faces are barely tested. No measured case had a halogen, a precursor or a large ligand, or was on Mo or a compound."], "this_network": {"fragments": 101, "steps": {"with a saddle": 163, "with no saddle on their lowest proposed path": 2, "with an estimated top": 7, "dropped, since a fragment of theirs falls apart by itself": 1}, "layers": 22}, "how_steps_are_given": "Each functional's list is the reaction energy and the barrier (electronic, in eV), and log10 of the rate constant per second at 200, 300 and 400 °C. All are for the bare face, and count from reactants that lie apart, so crowding changes them. A rate is the constant times each reactant's coverage, and a landing's is for one site at its dose's pressure. The bonds and the prefactor are rev-vdW-DF2's, and the prefactor goes with the electronic barrier at 300 °C. The lists of fastest steps rank only scissions, chosen transfers and desorption, and not additions or most other reverse steps, which may be faster.", "cycle": {"simulation": "rev-vdW-DF2's at 400 °C", "outcome": "no growth of Mo5Si3, with solid SiO2 favoured", "route": "A closed route for one unit of film, which doesn't run at any useful rate. It's pieced together from the commonest steps in any of that simulation's cycles, with a preference for taking up a co-reactant and for ordinary by-products.", "net": {"reaction": "5 MoOCl4(g) + 8 SiH3N(CH3)2(g) → Mo5Si3(s) + 5 SiCl4(g) + 3 CH3NCH2(g) + 5 HCN(g) + 5 CO(g) + 26 H2(g)", "electronic energy, and free energy at 200, 300 and 400 °C with each gas at 1 bar, in eV": {"rev-vdW-DF2": [10.71, -11.8, -15.62, -19.48], "r²SCAN+rVV10": [11.9, -10.61, -14.43, -18.29], "optB88-vdW": [11.66, -10.86, -14.68, -18.54], "RPBE": [9.08, -13.43, -17.25, -21.11]}, "agreement": "The functionals agree on the sign at 300 °C, where they differ by up to 2.82 eV, or 18% of its mean size.", "by_other_methods": {"about": "Enthalpy at 298 K, partly from measurement. The gases and the solid's free atoms are in each method, in Gaussians, with rev-vdW-DF2's vibrations. The atoms condense by their elements' measured enthalpies of sublimation (CRC Handbook, 2000), and a compound forms from its elements in rev-vdW-DF2. It has no spin–orbit coupling, whose lowering of a heavy atom would put deposition further downhill. No rate or simulation uses it. Against the tabulated enthalpies of 12 reductions of gaseous halides and oxides by H₂, the mean absolute error was 0.46 eV (20% of the mean size) in ωB97M-V, 0.55 (23%) in ωB97M(2) and 0.35 (15%) in CCSD(T). So ωB97M-V missed our pass mark (0.5 eV and 15%). On the 26 reactions by which the slabs' methods were checked, the mean absolute error was 0.72 eV (21% of the mean size) in ωB97M-V, 0.85 (25%) in ωB97M(2) and 0.32 (9.4%) in CCSD(T). On the 3 that burn ligands, the mean absolute error was 1.68 eV (2.7% of the mean size) in ωB97M-V, 1.68 (2.7%) in ωB97M(2) and 0.32 (2.1%) in CCSD(T) (on the 1 that gave a value). No scored case had Rh or Ir.", "enthalpy_at_25_°C_eV": {"CCSD(T)": -3.7, "ωB97M-V": -4.21, "ωB97M(2)": -0.33}}}, "doses": [{"dose": "MoOCl4", "sum": "5 MoOCl4(g) + 8 Si* → Mo5Si3(s) + 5 SiCl4(g) + 5 O*", "steps": [{"step": "MoOCl4(g) → MoOCl4*", "times": "5", "rev-vdW-DF2": [-3.47, 0.0, 3.7, 3.7, 3.6], "r²SCAN+rVV10": [-3.83, 0.0, 3.7, 3.7, 3.6], "optB88-vdW": [-3.39, 0.0, 3.7, 3.7, 3.6], "RPBE": [-1.52, 0.0, 3.7, 3.7, 3.6]}, {"step": "MoOCl4* → MoOCl3* + Cl*, with no saddle by assumption", "times": "5", "note": "Many starts of MoOCl4* fell apart as they relaxed on the learned potential PET-MAD, so the simulation lets it split and rejoin with no saddle, beside any path that has one. DFT didn't test that.", "reaction_energy_eV": {"rev-vdW-DF2": -1.19, "r²SCAN+rVV10": -1.21, "optB88-vdW": -1.22, "RPBE": -1.22}}, {"step": "MoOCl3* → MoOCl2* + Cl*", "times": "5", "rev-vdW-DF2": [-0.74, 0.18, 10.7, 11.0, 11.2], "r²SCAN+rVV10": [-0.8, 0.19, 10.6, 11.0, 11.2], "optB88-vdW": [-0.72, 0.17, 10.8, 11.1, 11.3], "RPBE": [-0.57, 0.16, 10.9, 11.2, 11.4], "bonds_at_the_saddle": "Mo–Cl 3.33 Å", "log10_prefactor": 12.6}, {"step": "MoOCl2* → MoOCl* + Cl*", "times": "5", "rev-vdW-DF2": [-0.13, 0.85, 4.9, 6.4, 7.5], "r²SCAN+rVV10": [-0.09, 0.92, 4.1, 5.8, 7.0], "optB88-vdW": [-0.17, 0.78, 5.6, 7.1, 8.1], "RPBE": [-0.17, 0.48, 8.8, 9.7, 10.3], "bonds_at_the_saddle": "Mo–Cl 3.90 Å", "log10_prefactor": 13.9}, {"step": "MoOCl* → MoO* + Cl*", "times": "5", "note": "Its lowest proposed path only rose, with no saddle, so the barrier is a lower bound for that path.", "rev-vdW-DF2": [0.12, 0.19, 10.5, 10.9, 11.1], "r²SCAN+rVV10": [0.19, 0.21, 10.4, 10.7, 11.0], "optB88-vdW": [0.1, 0.17, 10.7, 11.0, 11.3], "RPBE": [-0.26, 0.14, 11.1, 11.3, 11.5], "log10_prefactor": 12.6}, {"step": "MoO* → Mo(s) + O*, as at a kink, with no saddle by assumption", "times": "5", "reaction_energy_eV": {"rev-vdW-DF2": -1.42, "r²SCAN+rVV10": -1.5, "optB88-vdW": -1.4, "RPBE": -0.92}}, {"step": "5/3 Mo(s) + Si* → 1/3 Mo5Si3(s)", "times": "3", "reaction_energy_eV": {"rev-vdW-DF2": -1.21, "r²SCAN+rVV10": -1.34, "optB88-vdW": -1.14, "RPBE": -1.21}}, {"step": "Cl* + Si* → SiCl*", "times": "5", "rev-vdW-DF2": [0.14, 1.08, 1.7, 3.7, 5.1], "r²SCAN+rVV10": [0.13, 1.22, 0.1, 2.4, 4.0], "optB88-vdW": [0.09, 1.03, 2.2, 4.1, 5.4], "RPBE": [-0.01, 0.91, 3.4, 5.1, 6.3], "bonds_at_the_saddle": "Si–Cl 2.17 Å", "log10_prefactor": 13.1}, {"step": "SiCl* + Cl* → SiCl2*", "times": "5", "rev-vdW-DF2": [0.33, 1.11, 1.0, 3.1, 4.5], "r²SCAN+rVV10": [0.36, 1.24, -0.3, 1.9, 3.6], "optB88-vdW": [0.3, 1.1, 1.1, 3.2, 4.6], "RPBE": [0.22, 1.1, 1.1, 3.1, 4.6], "bonds_at_the_saddle": "Si–Cl 3.04 Å", "log10_prefactor": 12.8}, {"step": "SiCl2* + Cl* → SiCl3*", "times": "5", "rev-vdW-DF2": [0.82, 1.13, 0.7, 2.8, 4.2], "r²SCAN+rVV10": [0.86, 1.19, 0.0, 2.3, 3.8], "optB88-vdW": [0.83, 1.15, 0.5, 2.6, 4.1], "RPBE": [0.8, 0.99, 2.1, 4.0, 5.2], "bonds_at_the_saddle": "Si–Cl 2.43 Å", "log10_prefactor": 12.7}, {"step": "SiCl3* + Cl* → SiCl4*", "times": "5", "rev-vdW-DF2": [1.62, 2.14, -9.8, -5.8, -3.0], "r²SCAN+rVV10": [1.55, 2.21, -10.5, -6.4, -3.5], "optB88-vdW": [1.54, 2.12, -9.6, -5.6, -2.9], "RPBE": [0.87, 1.73, -5.4, -2.2, 0.1], "bonds_at_the_saddle": "Si–Cl 2.23 Å", "log10_prefactor": 13.0}, {"step": "SiCl4* → SiCl4(g)", "times": "5", "rev-vdW-DF2": [0.4, 0.4, 12.0, 12.6, 12.9], "r²SCAN+rVV10": [0.43, 0.43, 11.8, 12.3, 12.7], "optB88-vdW": [0.51, 0.51, 10.8, 11.6, 12.1], "RPBE": [-0.22, 0.0, 13.0, 13.1, 13.1], "log10_prefactor": 16.1}]}, {"dose": "SiH3N(CH3)2", "sum": "8 SiH3N(CH3)2(g) + 5 O* → 3 CH3NCH2(g) + 5 HCN(g) + 5 CO(g) + 26 H2(g) + 8 Si*", "steps": [{"step": "SiH3N(CH3)2(g) → SiH3N(CH3)2*", "times": "8", "rev-vdW-DF2": [-1.5, 0.0, 5.0, 4.9, 4.9], "r²SCAN+rVV10": [-1.64, 0.0, 5.0, 4.9, 4.9], "optB88-vdW": [-1.41, 0.0, 5.0, 4.9, 4.9], "RPBE": [-0.54, 0.0, 5.0, 4.9, 4.4]}, {"step": "SiH3N(CH3)2* → SiH2N(CH3)2* + H*", "times": "8", "note": "Its lowest proposed path had no saddle. Any further barrier is the height of a pose on that path over the lowest one.", "rev-vdW-DF2": [-0.7, 0.0, 13.0, 13.1, 13.1], "r²SCAN+rVV10": [-0.7, 0.0, 13.0, 13.0, 13.1], "optB88-vdW": [-0.73, 0.0, 13.0, 13.1, 13.1], "RPBE": [-0.73, 0.0, 13.0, 13.1, 13.1], "log10_prefactor": 13.1}, {"step": "SiH2N(CH3)2* → SiHN(CH3)2* + H*", "times": "8", "rev-vdW-DF2": [-0.18, 0.71, 6.0, 7.3, 8.2], "r²SCAN+rVV10": [-0.24, 0.68, 6.4, 7.5, 8.4], "optB88-vdW": [-0.11, 0.74, 5.7, 7.0, 7.9], "RPBE": [-0.15, 0.7, 6.2, 7.4, 8.3], "bonds_at_the_saddle": "Si–H 1.87 Å", "log10_prefactor": 13.5}, {"step": "SiHN(CH3)2* → SiN(CH3)2* + H*", "times": "8", "rev-vdW-DF2": [-0.37, 0.49, 8.3, 9.2, 9.8], "r²SCAN+rVV10": [-0.38, 0.51, 8.0, 8.9, 9.6], "optB88-vdW": [-0.38, 0.47, 8.5, 9.3, 9.9], "RPBE": [-0.4, 0.48, 8.4, 9.2, 9.8], "bonds_at_the_saddle": "Si–H 2.96 Å", "log10_prefactor": 13.4}, {"step": "SiN(CH3)2* → N(CH3)2* + Si*", "times": "8", "rev-vdW-DF2": [0.06, 1.08, 0.4, 2.3, 3.7], "r²SCAN+rVV10": [0.1, 1.19, -0.8, 1.4, 2.9], "optB88-vdW": [0.12, 1.08, 0.4, 2.3, 3.7], "RPBE": [0.41, 1.5, -4.1, -1.3, 0.6], "bonds_at_the_saddle": "N–Si 2.24 Å", "log10_prefactor": 11.9}, {"step": "N(CH3)2* → CH3NCH2* + H*", "times": "8", "rev-vdW-DF2": [-0.28, 1.46, -1.0, 1.5, 3.2], "r²SCAN+rVV10": [-0.34, 1.46, -1.1, 1.4, 3.2], "optB88-vdW": [-0.23, 1.58, -2.3, 0.4, 2.3], "RPBE": [-0.11, 1.4, -0.4, 2.0, 3.7], "bonds_at_the_saddle": "C–H 1.42 Å", "log10_prefactor": 14.3}, {"step": "CH3NCH2* → CH3NCH* + H*", "times": "5", "rev-vdW-DF2": [0.13, 1.14, 3.3, 5.3, 6.6], "r²SCAN+rVV10": [0.14, 1.23, 2.4, 4.5, 6.0], "optB88-vdW": [0.17, 1.18, 3.0, 5.0, 6.4], "RPBE": [0.13, 1.13, 3.5, 5.4, 6.7], "bonds_at_the_saddle": "C–H 1.90 Å", "log10_prefactor": 15.3}, {"step": "CH3NCH2* → CH3NCH2(g)", "times": "3", "rev-vdW-DF2": [2.3, 2.3, -5.1, -1.0, 1.9], "r²SCAN+rVV10": [2.45, 2.45, -6.7, -2.4, 0.7], "optB88-vdW": [2.28, 2.28, -4.9, -0.9, 2.0], "RPBE": [1.19, 1.19, 6.8, 8.8, 10.2], "log10_prefactor": 19.2}, {"step": "CH3NCH* → CH3NC* + H*", "times": "5", "rev-vdW-DF2": [0.4, 1.25, 2.8, 4.9, 6.5], "r²SCAN+rVV10": [0.39, 1.34, 1.8, 4.2, 5.8], "optB88-vdW": [0.38, 1.2, 3.3, 5.4, 6.8], "RPBE": [0.21, 0.87, 6.9, 8.3, 9.3], "bonds_at_the_saddle": "C–H 1.72 Å", "log10_prefactor": 16.0}, {"step": "CH3NC* → CH2NC* + H*", "times": "5", "rev-vdW-DF2": [0.05, 0.86, 4.9, 6.2, 7.1], "r²SCAN+rVV10": [0.1, 0.94, 4.0, 5.4, 6.5], "optB88-vdW": [0.05, 0.87, 4.8, 6.1, 7.1], "RPBE": [-0.07, 0.84, 5.1, 6.3, 7.2], "bonds_at_the_saddle": "C–H 1.66 Å", "log10_prefactor": 13.7}, {"step": "CH2NC* → CN* + CH2*", "times": "5", "rev-vdW-DF2": [-0.47, 1.17, 0.2, 2.3, 3.8], "r²SCAN+rVV10": [-0.66, 1.13, 0.8, 2.8, 4.2], "optB88-vdW": [-0.51, 1.15, 0.5, 2.5, 4.0], "RPBE": [-0.35, 1.4, -2.2, 0.3, 2.1], "bonds_at_the_saddle": "N–C 2.04 Å", "log10_prefactor": 12.7}, {"step": "CH2* → CH* + H*", "times": "5", "rev-vdW-DF2": [-0.2, 0.59, 7.9, 8.8, 9.4], "r²SCAN+rVV10": [-0.19, 0.61, 7.6, 8.6, 9.2], "optB88-vdW": [-0.17, 0.64, 7.3, 8.3, 9.0], "RPBE": [-0.02, 0.67, 7.0, 8.0, 8.8], "bonds_at_the_saddle": "C–H 1.60 Å", "log10_prefactor": 13.9}, {"step": "CH* → C* + H*", "times": "5", "rev-vdW-DF2": [0.64, 1.54, -2.2, 0.5, 2.3], "r²SCAN+rVV10": [0.65, 1.59, -2.8, 0.0, 1.9], "optB88-vdW": [0.63, 1.58, -2.7, 0.1, 2.0], "RPBE": [0.69, 1.59, -2.8, 0.0, 1.9], "bonds_at_the_saddle": "C–H 1.70 Å", "log10_prefactor": 14.0}, {"step": "CN* + H* → HCN*", "times": "5", "rev-vdW-DF2": [0.18, 1.22, 0.3, 2.5, 4.1], "r²SCAN+rVV10": [0.21, 1.3, -0.5, 1.9, 3.5], "optB88-vdW": [0.27, 1.29, -0.4, 1.9, 3.6], "RPBE": [0.36, 1.23, 0.2, 2.4, 4.0], "bonds_at_the_saddle": "C–H 1.39 Å", "log10_prefactor": 13.3}, {"step": "HCN* → HCN(g)", "times": "5", "rev-vdW-DF2": [1.65, 1.65, -0.3, 2.7, 4.8], "r²SCAN+rVV10": [1.77, 1.77, -1.5, 1.7, 3.9], "optB88-vdW": [1.55, 1.55, 0.8, 3.6, 5.5], "RPBE": [0.86, 0.86, 8.2, 9.7, 10.7], "log10_prefactor": 17.3}, {"step": "C* + O* → CO*", "times": "5", "rev-vdW-DF2": [0.18, 2.13, -9.3, -5.3, -2.6], "r²SCAN+rVV10": [0.29, 2.38, -12.0, -7.5, -4.5], "optB88-vdW": [0.19, 2.17, -9.8, -5.7, -2.9], "RPBE": [-0.2, 2.34, -11.6, -7.2, -4.2], "bonds_at_the_saddle": "C–O 1.76 Å", "log10_prefactor": 13.4}, {"step": "CO* → CO(g)", "times": "5", "rev-vdW-DF2": [1.63, 1.63, -1.0, 1.9, 3.9], "r²SCAN+rVV10": [1.72, 1.72, -1.8, 1.2, 3.3], "optB88-vdW": [1.61, 1.61, -0.7, 2.1, 4.1], "RPBE": [1.22, 1.22, 3.4, 5.5, 7.0], "log10_prefactor": 16.3}, {"step": "2 H* → H2*", "times": "26", "note": "Its top is the highest of several saddles.", "rev-vdW-DF2": [1.01, 1.18, 2.1, 4.3, 6.0], "r²SCAN+rVV10": [1.17, 1.29, 0.9, 3.4, 5.2], "optB88-vdW": [0.96, 1.14, 2.5, 4.7, 6.3], "RPBE": [0.86, 1.11, 2.8, 5.0, 6.5], "bonds_at_the_saddle": "H–H 0.76 Å", "log10_prefactor": 14.8}, {"step": "H2* → H2(g)", "times": "26", "rev-vdW-DF2": [0.06, 0.06, 11.4, 11.4, 11.3], "r²SCAN+rVV10": [0.05, 0.05, 11.5, 11.4, 11.4], "optB88-vdW": [0.07, 0.07, 11.3, 11.2, 11.2], "RPBE": [-0.01, 0.0, 12.2, 12.0, 11.8], "log10_prefactor": 11.9}]}]}, "competing_reactions": {"fastest_steps_of_each_reactant_and_ligand": {"MoOCl4*": [{"step": "MoOCl4* → MoOCl3* + Cl*", "rev-vdW-DF2": [-1.19, 0.1, 11.9, 12.1, 12.2], "r²SCAN+rVV10": [-1.21, 0.12, 11.7, 11.9, 12.1], "optB88-vdW": [-1.22, 0.08, 12.1, 12.3, 12.4], "RPBE": [-1.22, 0.06, 12.4, 12.5, 12.5], "bonds_at_the_saddle": "Mo–Cl 3.06 Å", "log10_prefactor": 13.0}, {"step": "MoOCl4* → MoCl4* + O*", "note": "In DFT further bonds parted beyond its top.", "rev-vdW-DF2": [-1.01, 0.32, 9.7, 10.2, 10.6], "r²SCAN+rVV10": [-1.07, 0.31, 9.7, 10.3, 10.7], "optB88-vdW": [-1.02, 0.31, 9.7, 10.2, 10.7], "RPBE": [-1.01, 0.31, 9.8, 10.3, 10.7], "bonds_at_the_saddle": "Mo–O 2.34 Å", "log10_prefactor": 13.0}, {"step": "MoOCl4* + Si* → MoOCl3* + SiCl*", "rev-vdW-DF2": [-1.05, 1.01, 2.8, 4.7, 6.0], "r²SCAN+rVV10": [-1.08, 1.09, 1.9, 4.0, 5.4], "optB88-vdW": [-1.13, 0.88, 4.3, 5.9, 7.0], "RPBE": [-1.23, 0.75, 5.6, 7.0, 8.0], "bonds_at_the_saddle": "Mo–Cl 3.04 Å, Cl–Si 2.20 Å", "log10_prefactor": 13.6}, {"step": "MoOCl4* → MoOCl4(g)", "rev-vdW-DF2": [3.47, 3.47, -17.6, -11.3, -6.9], "r²SCAN+rVV10": [3.83, 3.83, -21.4, -14.5, -9.7], "optB88-vdW": [3.39, 3.39, -16.7, -10.6, -6.3], "RPBE": [1.52, 1.52, 3.2, 5.8, 7.7], "log10_prefactor": 19.2}], "SiH3N(CH3)2*": [{"step": "SiH3N(CH3)2* → SiH2N(CH3)2* + H*", "values": "as above"}, {"step": "SiH3N(CH3)2* → N(CH3)2* + SiH3*", "note": "In DFT further bonds parted beyond its top.", "rev-vdW-DF2": [-0.88, 0.52, 6.0, 7.0, 7.7], "r²SCAN+rVV10": [-0.83, 0.58, 5.3, 6.4, 7.2], "optB88-vdW": [-0.94, 0.49, 6.3, 7.2, 7.9], "RPBE": [-0.58, 0.64, 4.7, 5.9, 6.7], "bonds_at_the_saddle": "N–Si 2.43 Å", "log10_prefactor": 11.5}, {"step": "SiH3N(CH3)2* → SiH3N(CH3)2(g)", "rev-vdW-DF2": [1.5, 1.5, 1.9, 4.6, 6.5], "r²SCAN+rVV10": [1.64, 1.64, 0.4, 3.3, 5.4], "optB88-vdW": [1.41, 1.41, 2.9, 5.4, 7.1], "RPBE": [0.54, 0.54, 12.2, 13.0, 13.1], "log10_prefactor": 17.8}]}, "the_precursor_alone": {"about": "One dose and purge of the precursor on the clean face at 400 °C, in rev-vdW-DF2's simulation.", "gases_given_off_less_taken_up_per_nm2": {"MoOCl4(g)": -930, "MoOCl3(g)": 920, "Cl2(g)": 450, "MoCl4(g)": 9.5, "SiCl4(g)": 5.6, "MoO2Cl2(g)": 0.023, "Cl(g)": 0.012}, "left_on_each_nm2": {"O*": 10, "MoCl3*": 0.77}, "doubt": "For its gases to leave at 400 °C, the model's crowding has to weaken their binding: Cl2's by at least 2.6 eV. On a real face they may stay, or react in another way.", "one_of_its_routes": "MoOCl4(g) → MoOCl3(g) + 1/2 Cl2(g)", "steps": [{"step": "MoOCl4(g) → MoOCl4*", "values": "as above"}, {"step": "MoOCl4* → MoOCl3* + Cl*, with no saddle by assumption", "values": "as above"}, {"step": "MoOCl3* → MoOCl3(g)", "rev-vdW-DF2": [3.43, 3.43, -16.0, -9.8, -5.5], "r²SCAN+rVV10": [3.58, 3.58, -17.6, -11.2, -6.6], "optB88-vdW": [3.34, 3.34, -15.0, -9.0, -4.8], "RPBE": [1.63, 1.63, 3.2, 6.0, 8.0], "log10_prefactor": 20.3}, {"step": "2 Cl* → Cl2(g)", "times": "1/2", "note": "No minimum was found for Cl2*, whose pieces stand for it.", "rev-vdW-DF2": [4.95, 4.95, -36.1, -27.0, -20.7], "r²SCAN+rVV10": [5.28, 5.28, -39.6, -30.0, -23.2], "optB88-vdW": [5.01, 5.01, -36.7, -27.6, -21.2], "RPBE": [4.1, 4.1, -27.1, -19.6, -14.4], "log10_prefactor": 16.5}]}, "by_thermodynamics": {"about": "Each reactant's most favourable overall reaction by itself or with the film, whatever its rate, among the calculated solids and this network's gases, by rev-vdW-DF2's free energy at 300 °C.", "MoOCl4": {"reaction": "11/8 Mo5Si3(s) + MoOCl4(g) → 21/8 Mo3Si(s) + 1/2 SiO2(s) + SiCl4(g)", "electronic energy, and free energy at 200, 300 and 400 °C with each gas at 1 bar, in eV": {"rev-vdW-DF2": [-3.15, -2.91, -2.87, -2.82], "r²SCAN+rVV10": [-3.61, -3.37, -3.33, -3.28], "optB88-vdW": [-3.27, -3.03, -2.99, -2.94], "RPBE": [-2.65, -2.41, -2.37, -2.33]}, "agreement": "The functionals agree on the sign at 300 °C, where they differ by up to 0.96 eV, or 33% of its mean size."}, "SiH3N(CH3)2": {"reaction": "0.6071 Mo5Si3(s) + SiH3N(CH3)2(g) → 1.036 MoSi2(s) + 1/4 Si3N4(s) + 2 MoC(s) + 9/2 H2(g)", "electronic energy, and free energy at 200, 300 and 400 °C with each gas at 1 bar, in eV": {"rev-vdW-DF2": [-1.51, -3.78, -4.09, -4.43], "r²SCAN+rVV10": [-1.34, -3.61, -3.93, -4.26], "optB88-vdW": [-1.42, -3.69, -4.01, -4.34], "RPBE": [-0.29, -2.55, -2.87, -3.2]}, "agreement": "The functionals agree on the sign at 300 °C, where they differ by up to 1.22 eV, or 33% of its mean size."}}, "decomposition_in_the_gas": {"method": "Single points in Gaussian bases in our DFT code, on PBE0-D3(BJ) structures, for the single steps that a search with the learned potential OrbMol-v2 found likeliest. Saddles have transition-state theory's rates, and bonds that break without one a ceiling, from rejoining at every collision. The rates are for 10 Pa of the vapour in 100 Pa of N2, and are forward ones alone, so less is lost where the products rejoin. Surfaces, chains and routes of several steps aren't counted, and can be far faster. Against 5 measured rates of silanes' and aluminium alkyls' eliminations at high pressure, the rates were off by a mean factor of 18.1 in ωB97M-V, 19.8 in PBE0-D3(BJ) and 86.0 in r²SCAN-D4. As free-energy barriers, in ωB97M-V, 8 differences between them of over 0.2 eV (0.68 on average) were 29% off, and 100% had the right sign. So ωB97M-V missed our pass mark (tenfold, with differences under 50% off and 85% right in sign). No transition metal's rate was checked, nor the slowing at low pressure. These rates aren't in the simulation.", "MoOCl4": {"fastest_at_400_°C": "MoOCl4 → MoOCl3 + Cl", "log10 of a ceiling on the calculated channels' forward rate per second at 200, 300 and 400 °C": {"ωB97M-V": [-3.8, -0.9, 1.0], "PBE0-D3(BJ)": [-5.6, -2.3, -0.1], "r²SCAN-D4": [-8.2, -4.3, -1.8], "ωB97M(2)": [-5.7, -2.4, -0.2], "CCSD(T)": [-4.7, -1.6, 0.4]}}, "SiH3N(CH3)2": {"fastest_at_400_°C": "SiH3N(CH3)2 → SiHN(CH3)2 + H2", "log10 of the calculated channels' forward rate per second at 200, 300 and 400 °C": {"ωB97M-V": [-14.8, -9.8, -6.3], "PBE0-D3(BJ)": [-13.4, -8.7, -5.3], "r²SCAN-D4": [-12.9, -8.3, -4.9], "ωB97M(2)": [-15.8, -10.6, -7.0], "CCSD(T)": [-15.0, -10.0, -6.5]}}}}, "simulated_growth": {"about": "Simulated every 25 °C. Growth is the metal's atoms a nm² in the last cycle, and counts from 0.15. It's unlimited, as in chemical vapour deposition, if it's over 30 or if a dose of the precursor by itself still deposits over a quarter as much after 200 to 1,900 s of it, on the shared steps, which lack any traps or routes that this cycle's add. That deposit may then still be changing, by tenfold or more. What one reactant deposits otherwise is named at about that share, and etching is a net loss of the metal. Such rates assume an endless supply of gas. Self-limited growth needn't be saturated, since the cycle may clear the residues that stop a reactant by itself. A window is where growth is self-limited, the metal's share of the deposit is within 9 at.% of the film's, the precursor doesn't go on depositing with its residues, and no foreign solid is named. One is named only if it's favoured at the end of every dose (in unlimited growth, of the precursor's), among the elements and the incomplete set of compounds, nearly all binary, that were calculated. The face also has to hold over one atom a nm² of each of its foreign elements, even if only in whole ligands, so a solid may be favoured within a window too. Of several, the one that gains most for each of its atoms is named, though another may be more stable. Where the cycles swing, and no solid passes that test in all of them, one that passes it in over half of them is named. All four functionals put every checked deposition from a halide, a carbonyl or RuO4 too far uphill, by about half of its enthalpy's mean size, so a lack of growth, or etching, may be false even where they agree.", "doubt": "SiO leaves as fast as its vapour pressure in the model allows at 550 to 650 °C in rev-vdW-DF2; 550 to 650 °C in optB88-vdW; 425 to 475 °C in RPBE. That rate is an upper bound, and the pressure can be several powers of ten off, so any etching, onset or end of growth there is unsure. At 325 °C in RPBE the cycles don't settle, but swing, and their mean is given. Such swings need the model's uniform layer, and may not be real. Up to 400 °C the film is etched as MoOCl3 in only some functionals (200 to 400 °C in RPBE), so that may be their error. Near or below the simulated amounts of O*, DFT's layers rebuild the face or react, so their saturation is unsure, and a real face may go on reacting.", "rev-vdW-DF2": {"°C": [100, 150, 200, 250, 300, 350, 400], "Mo in a cycle": [0, 0, 0, 0, 0, 0, 0], "Si in a cycle": [0, 0, 0, 0, 0, 0, 0], "Mo from the precursor alone": [0, 0, 0, 0, 0, 0, 0], "where_the_layer_swings_from_cycle_to_cycle_so_that_the_last_ones'_mean_is_given": "550 °C", "at_400_°C_where_the_cycles_give_no_growth": {"left_on_each_nm2": {"O*": 21, "Si*": 18}}}, "r²SCAN+rVV10": {"outcomes": {"50 to 100 °C": "no growth of Mo5Si3, with solid SiO2 favoured", "125 to 350 °C": "no growth of Mo5Si3, with solid C favoured", "375 to 650 °C": "no growth of Mo5Si3, with solid SiO2 favoured"}, "°C": [100, 150, 200, 250, 300, 350, 400], "Mo in a cycle": [0, 0, 0, 0, 0, 0, 0], "Si in a cycle": [0, 0, 0, 0, 0, 0, 0], "Mo from the precursor alone": [0, 0, 0, 0, 0, 0, 0], "at_400_°C_where_the_cycles_give_no_growth": {"left_on_each_nm2": {"O*": 22, "Si*": 18}}}, "optB88-vdW": {"°C": [100, 150, 200, 250, 300, 350, 400], "Mo in a cycle": [0, 0, 0, 0, 0, 0, 0], "Si in a cycle": [0, 0, 0, 0, 0, 0.01], "Mo from the precursor alone": [0, 0, 0, 0, 0, 0, 0], "still_changing_in_the_last_cycle": "425 °C", "where_the_layer_swings_from_cycle_to_cycle_so_that_the_last_ones'_mean_is_given": "125 and 550 °C", "at_400_°C_where_the_cycles_give_no_growth": {"most_limiting_step": "The face is still slowly filling with O, of which the doses remove less than they bring."}}, "RPBE": {"outcomes": {"50 to 125 °C": "no growth of Mo5Si3", "150 to 175 °C": "no growth of Mo5Si3, with solid SiO2 favoured", "200 °C": "etching, with solid SiO2 favoured", "225 to 250 °C": "etching", "275 to 650 °C": "etching; a dose converts or removes nearly all of the main solid within reach, so the amounts may depend on that assumed depth"}, "°C": [100, 150, 200, 250, 300, 350, 400], "Mo in a cycle": [0, 0.0072, -9.4], "Si in a cycle": [0, 0, -5.6], "Mo from the precursor alone": [0, 0, -0.023, 0, 0, -0.0082, "etches all within reach"], "where_the_layer_swings_from_cycle_to_cycle_so_that_the_last_ones'_mean_is_given": "50 and 300 to 350 °C"}, "rev-vdW-DF2, if a metal atom can join or leave the film with one halogen, as at a kink": {"50 to 100 °C": "no growth of Mo5Si3, with solid SiO2 favoured", "125 to 375 °C": "no growth of Mo5Si3, with solid C favoured", "525 °C": "no growth of Mo5Si3, with solid SiO2 favoured", "550 °C": "no growth of Mo5Si3, with solid SiO2 favoured; a dose converts or removes nearly all of the main solid within reach, so the amounts may depend on that assumed depth", "575 to 600 °C": "self-limited growth, off the film's composition, with solid SiO2 favoured; a dose converts or removes nearly all of the main solid within reach, so the amounts may depend on that assumed depth", "625 to 650 °C": "etching; a dose converts or removes nearly all of the main solid within reach, so the amounts may depend on that assumed depth"}}, "one_simulated_cycle": {"about": "Cycle 100 of rev-vdW-DF2's simulation at 400 °C, on each nm². Only the largest amounts are given.", "doses": [{"dose": "MoOCl4", "gases_given_off_less_taken_up": {}, "left_after_its_purge": {"O*": 21, "Si*": 18}, "change_in_solids": {}}, {"dose": "SiH3N(CH3)2", "gases_given_off_less_taken_up": {"H2(g)": 0.035, "CH3NCH2(g)": 0.019, "SiH3N(CH3)2(g)": -0.017}, "left_after_its_purge": {"O*": 21, "Si*": 18}, "change_in_solids": {}}], "atoms_still_piling_up_in_each_cycle": {"Si": 0.017}}, "simulated_window_up_to_400_°C": {"rev-vdW-DF2": "none", "r²SCAN+rVV10": "none", "optB88-vdW": "none", "RPBE": "none", "agreement": "No functional has one.", "rev-vdW-DF2, if every adsorbate crowds every other": "none", "rev-vdW-DF2, if a metal atom can join or leave the film with one halogen, as at a kink": "none"}}